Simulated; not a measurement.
{"formula": "CaCoGa3", "space_group": "I4mm", "property": "magnetic ground state among collinear orders", "method": {"name": "r²SCAN", "program": "dft", "known_error": "On metals of V to Ni other than oxides and halides in our tests, it told rightly whether a magnet has a net moment or is an antiferromagnet in 82 of 96, made strong magnets' net moments 14% too large on average, and gave moments to 13 of 22 that have no magnetic order. Its competing phases and elements may have used any of our builds. Put on one zero, their energies agreed within 0.13 meV per atom in nine of ten, but about one magnetic run in fifty ended in another state."}, "notes": ["The moments are spins alone, and a site's is that within a sphere whose radius is about 0.4 of its atom's shortest bond.", "r²SCAN puts the magnetic metals Cr, Fe and Co too low in energy beside many of their compounds, so one that has been made can seem unstable, most of all where that element is among its competing phases.", "Plain r²SCAN's moments in the antiferromagnetic metals that we tested were about right where the measured ones are large, but 1 to 2 μB too high where those are about 2 μB or less. Plain r²SCAN also gives moments, small or large, to many metals that have no magnetic order."], "caution": "Some of these results are doubtful; see the notes after them.", "values": {"magnetic_order": "antiferromagnetic", "kind_of_order_is_decided_in_this_method": true, "net_moment_μB_per_formula_unit": 0.0, "site_moments_μB": {"Co": [0.79, -0.79]}, "list_of_orders": [{"order": "the ground state's order (spins opposed in all of the Co–Co pairs at 4.20 Å, half at 5.89 Å and none at 5.94 Å)", "energy_meV_per_magnetic_atom": -7.8}, {"order": "parallel spins (0.2 μB on Co)", "energy_meV_per_magnetic_atom": 0}, {"order": "no moments", "energy_meV_per_magnetic_atom": 0.6}, {"order": "spins opposed in none of the Co–Co pairs at 4.20 Å, all at 5.89 Å and none at 5.94 Å (0.2 μB on Co)", "energy_meV_per_magnetic_atom": 3.7}]}, "structure": {"cell": {"a": 4.196, "c": 10.244}, "sites": [["Ca", "2a", 0, 0, 0], ["Co", "2a", 0, 0, 0.3681], ["Ga", "2a", 0, 0, 0.5941], ["Ga", "4b", 0, 0.5, 0.2607]], "relaxed_in": "r²SCAN", "starting_structure": "a calculated one from the Alexandria database"}, "ground_state": {"method": "r²SCAN", "program": "dft", "energy_above_hull_meV_per_atom": 132}, "notes_on_the_results": {"notes": ["By their coarse meshes of k-points, the list's energies can be several meV off.", "Spins are opposed in all of the Co–Co pairs at 4.20 Å and in 1/3 at 5.92 Å. The spins form alternating (110) layers, 3.0 Å apart. DFT often gives a metal weak moments that the real one lacks, so this one's may not be real.", "This is the lowest state found from five collinear starts. The list's distances and energies, per Co, are from rougher runs with fewer k-points, on the structure relaxed from parallel spins. With the two compared states relaxed and with the full k-points, this state lies 6.4 meV per Co below parallel spins. The list leaves out further states, from +6.6 up."]}}